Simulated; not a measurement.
{"formula": "GdAuSn", "space_group": "P6_3mc", "property": "surface energy and work function", "of": {"face": "(1 0 -1 2)", "terminations": ["Au, with Sn at 0.55 Å beneath it as cut", "Sn, with Gd2Au at 0.58 Å beneath it as cut"]}, "method": {"name": "r²SCAN on a slab", "program": "dft", "known_error": "In our r²SCAN tests on four faces of Fe and Ni, work functions were 0.25 to 1.0 eV too low, and Fe's mean surface energy matched measurement; other magnets' are untested."}, "notes": ["The slab was started in the crystal's magnetic order, and no other was tried at the face.", "The surface stress is rough: in our test on one face of a metal, it went from 0.8 to 1.9 N/m with the mesh and the thickness.", "The moments are sizes, for each element's outermost atoms, however deep those lie. Each is within a sphere whose radius is about 0.4 of its atom's shortest bond, so a change in that bond at the face changes the value by that alone.", "The cut breaks 11.5 Gd–Au (3.02 to 3.65 Å), 11.5 Gd–Sn (3.19 to 3.42 Å), 7.7 Au–Sn (2.82 to 3.00 Å) and 3.8 Gd–Gd (3.75 Å) bonds per nm², for the two new faces together.", "The slab's two sides differ, so its energy and stress are their means, and any pair of numbers is in the order of the terminations.", "The slab is bare and stoichiometric. A learned potential (PET-OMat, with Tb for Gd) chose its cut and starting positions, from which r²SCAN relaxed it, with its middle held. A reconstruction may have been missed, and no other thickness was tried.", "The values leave out spin–orbit coupling.", "The remaining notes are on the crystal's structure and ground state.", "A real form can lie above another if it is made at high pressure or temperature. DFT can also misrank two forms, as r²SCAN puts rutile above anatase, and hcp Co above bcc.", "r²SCAN can choose the wrong magnetic order in a metal."], "caution": "Some of these results are doubtful; see the notes after them.", "values": {"mean_surface_energy_J_per_m2": 1.07, "work_function_eV": [3.75, 3.78], "mean_tensile_surface_stress_averaged_over_directions_N_per_m": 1.1, "outer_atoms_move_out_from_slab_middle_A": [{"Au": -0.71}, {"Sn": -0.03}], "moment_within_spheres_of_topmost_atoms_μB": [{"Gd": 7.12}, {"Gd": 7.14}], "their_moment_within_spheres_in_the_crystal_μB": [{"Gd": 7.11}, {"Gd": 7.11}]}, "structure": {"cell": {"a": 4.7, "c": 7.505}, "sites": [["Gd", "2a", 0, 0, 0], ["Au", "2b", "1/3", "2/3", 0.1755], ["Sn", "2b", "1/3", "2/3", 0.7754]], "relaxed_in": "r²SCAN", "starting_structure": "a calculated one from the Materials Project", "slab": {"atoms": 24, "thickness_A": 11.0, "surface_cell": {"a": 4.7, "b": 11.08, "gamma": 90.0}}}, "ground_state": {"method": "r²SCAN", "program": "dft", "energy_above_hull_meV_per_atom": 33, "magnetic_order": "antiferromagnetic"}, "notes_on_the_results": {"notes": ["Relaxing moves Au atoms by up to 1.1 Å, so the values are of a face that has rearranged, and may no longer end as it was cut.", "Another cut of this face gives 1.1 J/m², as the mean of its two sides.", "The remaining notes are on the crystal's structure and ground state.", "The crystal lies 33 meV per atom above another structure of this formula, one from the Materials Project in space group F-43m.", "A non-collinear magnetic order, of which none was calculated, is likely to be lower."]}, "run_times": {"this_property": ["The learned potential PET-OMat, first guess at the structure, which DFT may not use (12 atoms): 9 s on 4 vCPUs (Intel Xeon).", "The learned potential PET-OMat, screening and relaxations of candidate slabs, 3 runs (at most 96 atoms): from 42 s (1 face) to 2.7 min (12 faces) on 16 vCPUs (Intel Xeon), summing to 4.2 min.", "r²SCAN relaxation in a fixed cell, 6 runs (spin-polarised, cell with vacuum): from 2.4 min (24 atoms, 40 k-points, 6 steps) to 9.6 min (48 atoms, 16 k-points, 6 steps) on 16 vCPUs (Intel Xeon), summing to 31 min.", "r²SCAN single point, 10 runs (spin-polarised): from 60 s (12 atoms, 756 k-points) to 8.2 min (48 atoms, 30 k-points, cell with vacuum) on 16 vCPUs, summing to 31 min.", "Together these used 18 vCPU-hours.", "These runs were for 6 cuts of its faces together."]}}